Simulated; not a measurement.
{"formula": "Pt2SeS", "space_group": "P-4m2", "property": "effective masses", "method": {"name": "r²SCAN without spin–orbit coupling or phonons, as the bare bands' conductivity masses, averaged over each edge's carriers at 300 K", "program": "The DFT code and BoltzTraP2 26.3.1"}, "notes": ["A carrier's mass is the harmonic mean over directions.", "The distance to the next band is the least at one k-point, among the states within 0.1 eV of the edge.", "Spin–orbit coupling splits a degenerate valence top, and can make the holes' density-of-states mass lighter."], "caution": "Some of these results are doubtful; see the notes after them.", "values": {"electron_mass_mₑ": 0.81, "electron_masses_by_direction_mₑ": {"in the ab plane": 0.91, "along c": 0.66}, "electron_density_of_states_mass_mₑ": 0.83, "effective_density_of_conduction_states_at_300_K_per_cm3": 1.9e+19, "conduction_bottom_at": "M", "distance_to_the_next_conduction_band_eV": 1.38, "hole_mass_mₑ": 0.88, "hole_masses_by_direction_mₑ": {"in the ab plane": 0.73, "along c": 1.5}, "hole_density_of_states_mass_mₑ": 4.3, "effective_density_of_valence_states_at_300_K_per_cm3": 2.2e+20, "valence_top_at": "M", "distance_to_the_next_valence_band_eV": 0.0}, "structure": {"cell": {"a": 3.58, "c": 6.277}, "sites": [["Pt", "2g", 0, 0.5, 0.26], ["Se", "1a", 0, 0, 0], ["S", "1d", 0, 0, 0.5]], "relaxed_in": "r²SCAN", "starting_structure": "a calculated one, made by putting other elements into a structure from the Materials Project or the Crystallography Open Database and relaxing it with the learned potential PET-OMat"}, "ground_state": {"method": "r²SCAN", "program": "dft", "energy_above_hull_meV_per_atom": 23, "magnetic_order": "none"}, "notes_on_the_results": {"notes": ["Two bands meet at the valence top.", "HSE06 puts the valence top at X, so the holes' masses may differ from these.", "The gap of these bands, 0.53 eV, is well under HSE06's with spin–orbit coupling, 1.38, so their edges may be other states than the real ones, or have other shapes.", "The remaining notes are on the crystal's structure and ground state.", "At its size, the gap in r²SCAN is typically 20 to 40% too narrow, by our tests, and can be under half the real one."], "on_the_method": {"known_error": "These bands' gap is far from HSE06's, which our tests don't cover, and a light band's mass can then be off by a factor of two or more."}}, "run_times": {"this_property": ["r²SCAN single point with band energies, 7 runs (4 atoms, 294 k-points): from 6 s (bands at 1 k-point) to 18 s (bands at 275 k-points) on 4 vCPUs (AMD EPYC), summing to 93 s.", "BoltzTraP2, band interpolation and Boltzmann transport (4 atoms, 3 bands, 812 irreducible k-points): 47 s on 4 vCPUs (AMD EPYC).", "Together these used 9.3 vCPU-minutes."]}}